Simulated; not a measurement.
{"formula": "Mn3P", "space_group": "I-4", "property": "orbital make-up of the electronic states", "method": {"name": "r²SCAN, with Löwdin's projections of the states", "program": "our DFT code", "known_error": "In our tests on 61 crystals, our DFT code and VASP agreed within 0.05 eV on a centre and 1 point on a share nine times in ten, but another choice of orbitals often changes a share by 10 to 60% of itself, and typically moves a centre by 0.1 eV, or by 0.3 for an early metal's d and 0.7 for a metal's p."}, "notes": ["Our DFT code projects the states on free atoms' orbitals, made orthogonal by Löwdin's method, and our own script averages over energy, so counts and shares are approximate.", "A shell's centre is the mean energy of the middle 80% of its filled states, over all its element's atoms, and its marks are the means around their 10% and 90% points. Its count includes its share of the bonds, so a formally empty shell has one too.", "Energies are from the Fermi level, and states are counted down to −12 eV, or −17 for P 3p. A shell may have gaps between its marks, so its centre is a mean and needn't be a level. Weight in a distant band can pull a mark far out, and the centre too.", "Densities of states are of both spins, and are converged to about 5%, except beside narrow peaks and in dips. Those at the Fermi level are averaged over about 0.1 eV, so beside a steep edge they take in its tail.", "The rest of the states lies in shells that aren't named, such as most elements' outer s, or in no orbital, as between the atoms. Most metals' empty p shells aren't projected on, so their neighbours' counts and shares take in part of that weight.", "The remaining notes are on the crystal's structure and ground state.", "A real form can lie above another if it is made at high pressure or temperature. DFT can also misrank two forms, as r²SCAN puts rutile above anatase, and hcp Co above bcc.", "A non-collinear magnetic order, of which none was calculated, may be lower.", "r²SCAN can give a metal moments that are too large, or that the real one lacks, and can choose the wrong order.", "r²SCAN's large moments on Mn made several metals' volumes over 5% too large in our tests."], "caution": "The crystal's structure or ground state is in some doubt; see the notes after the results.", "values": {"filled_shells": {"Mn 3d": {"electrons_per_atom": 5.7, "centre_eV": -2.74, "lower_mark_eV": -4.8, "upper_mark_eV": -0.9}, "P 3p": {"electrons_per_atom": 4.1, "centre_eV": -5.24, "lower_mark_eV": -7.2, "upper_mark_eV": -1.8}}, "states_at_the_fermi_level_per_eV_per_atom": 0.6, "mean_states_per_eV_per_atom_in_ranges_from_the_fermi_level": {"−1.5 to 0 eV": 0.76, "−0.3 to 0 eV": 0.55, "0 to 0.3 eV": 0.61, "0 to 1.5 eV": 0.78}, "shares_at_the_fermi_level_percent": {"Mn 3d": 81, "P 3p": 6, "the rest": 13}, "states_at_the_fermi_level_per_eV_per_atom_of_its_element": {"Mn 3d": 0.65, "P 3p": 0.15}}, "structure": {"cell": {"a": 9.478, "c": 4.671}, "sites": [["Mn", "8g", 0.0327, 0.1439, 0.2382], ["Mn", "8g", 0.0794, 0.6054, 0.0075], ["Mn", "8g", 0.178, 0.7188, 0.4931], ["P", "8g", 0.0414, 0.2038, 0.7359]], "relaxed_in": "r²SCAN", "starting_structure": "a measured one from the Crystallography Open Database"}, "ground_state": {"method": "r²SCAN", "program": "our DFT code", "energy_above_hull_meV_per_atom": 24, "magnetic_order": "antiferromagnetic"}, "notes_on_the_results": {"notes": ["Within 1.5 eV of the Fermi level the density of states, per eV and atom and averaged over about 0.1 eV, is highest (1.10) at +1.25 eV. Within 1.5 eV of the Fermi level it is lowest (0.44) at +0.30 eV.", "The remaining notes are on the crystal's structure and ground state.", "Its volume ends 8% larger than in the measured structure from which it began, which is beyond the usual error.", "Another structure of this formula, one built by analogy with a form of V₃P, in space group P4_2/n, lies 21 meV per atom below the crystal."]}, "run_times": {"this_property": ["Our DFT code, r²SCAN single point with density of states (32 atoms, 128 k-points, 686-point k-mesh for the density of states, spin-polarised): 3.7 min on 16 vCPUs (AMD EPYC)."]}}